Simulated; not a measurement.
{"formula": "SrLa2O4", "space_group": "Fd-3m", "property": "point defect", "of": {"defect": "interstitial H"}, "method": {"name": "DD-RSH-CAM supercell at one k-point, with the atoms held where r²SCAN left them after a search in PBEsol, and corrected for its size", "program": "VASP 6.6.1, with our DFT code for the band gap and the permittivities, and pydefect 0.10.1 for the correction", "known_error": "Hydrogen's levels were 0.13 eV from measured ones on average in eight semiconductors, though in wide gaps it came out deep where a shallow state is also seen."}, "notes": ["Charges from +1 to −1 were calculated, in a supercell of 56 atoms whose images lie 10.3 Å apart. There, at one mean-value k-point, away from Γ, VASP relaxed ten defect structures with PBEsol, and then, with r²SCAN, the best at each charge that the defect held. A relaxation stops, often at its first step in the second functional, once it is predicted to gain under 4 meV more in the first or 8 meV in the second, and that gain is counted. One that runs out of steps may have up to 50 meV left. The size correction (after Kumagai and Oba) uses a static permittivity of 16.8.", "VASP then ran DD-RSH-CAM on four of the defect's structures and on the perfect cell, with the atoms held. Those are the states that were stable in r²SCAN or might become so, and the hybrid hasn't tested any other charge. The valence-band top is the perfect cell's highest level, moved by r²SCAN's step from its k-point to the true top, and the gap of 6.6 eV is DD-RSH-CAM's by our DFT code. DD-RSH-CAM's share of exact exchange falls from 100% at short range to 28% at long range, which is the inverse of the crystal's electronic permittivity, and is half way between at 0.4 Å.", "Only its likeliest places were calculated, so a lower one may have been missed. Only the nearest neighbours are listed, so longer bonds may be left out.", "In our tests on nine oxides of Zn, Cd or main-group metals, DD-RSH-CAM's gap was always wider than the measured one, by 0.7 eV on average. So this gap may be too wide, and levels may lie nearer one edge or both than is given.", "The remaining notes are on the crystal's structure and ground state.", "The gap in r²SCAN is typically 20 to 30% too narrow, by our tests."], "caution": "Some of these results are doubtful; see the notes after them.", "structure": {"origin_choice": 2, "cell": {"a": 10.321}, "sites": [["Sr", "8a", 0.125, 0.125, 0.125], ["La", "16d", 0.5, 0.5, 0.5], ["O", "32e", 0.264, 0.264, 0.264]], "relaxed_in": "r²SCAN", "starting_structure": "a calculated one from the Materials Project"}, "values": {"host_band_gap_eV": 6.59, "stable_charges": [1, -1], "transition_levels": [{"charges": "+1/-1", "above_valence_band_eV": 4.84, "below_conduction_band_eV": 1.75}]}, "ground_state": {"method": "r²SCAN", "program": "our DFT code", "energy_above_hull_meV_per_atom": 72, "magnetic_order": "none"}, "notes_on_the_results": {"notes": ["As the Fermi level rises through the gap, the defect's charge goes from +1 to −1. (+1/−1) lies 4.84 eV above the valence-band top and 1.75 eV below the conduction-band bottom. It takes more than one electron at once (negative U), and there the charge 0 lies 1.08 eV higher.", "Counting from the valence-band top, the study from r²SCAN's energies, in HSE06's gap of 5.1 eV, has (+1/−1) at 3.54 eV. That puts (+1/−1) 1.61 eV below HSE06's conduction-band bottom.", "At a charge of +1, it has 1 O at 0.97 Å. At a charge of −1, it has 2 Sr at 2.31 to 2.59 Å, 3 O at 2.32 to 2.60 Å and 2 La at 2.47 Å.", "Much of the conduction-band bottom lies on La, whose 4f levels r²SCAN misplaces, so the defect's levels are less sure than usual.", "The remaining notes are on the crystal's structure and ground state.", "Another structure of this formula, one from the Materials Project in space group Pnma, lies 30 meV per atom below the crystal."]}, "run_times": {"this_property": ["Our DFT code, r²SCAN DFPT permittivity and Born charges with their ground state (14 atoms, 4×4×4 k-mesh, further k-points of its own for the field's response): 9 s on 16 vCPUs (AMD EPYC).", "Our DFT code, RPA@r²SCAN dielectric matrix at one q-point with its ground state (14 atoms, 4 k-points, 1,147 empty bands, 150 eV screening cutoff): 20 s on 16 vCPUs (AMD EPYC).", "Our DFT code, DD-RSH-CAM single point (14 atoms, 3×3×3 k-mesh): 31 s on 16 vCPUs (AMD EPYC).", "Our DFT code, DD-RSH-CAM's screened stand-in single point with band energies (14 atoms, 3×3×3 k-mesh, bands at 2 k-points): 47 s on 16 vCPUs (AMD EPYC).", "Our DFT code, r²SCAN single point (14 atoms, 4×4×4 k-mesh): 8 s on 4 vCPUs (AMD EPYC).", "Our DFT code, HSE06 single point with band energies (14 atoms, 3×3×3 k-mesh, bands at 2 k-points): 36 s on 16 vCPUs (AMD EPYC).", "Our DFT code, r²SCAN single point with band energies (14 atoms, 4×4×4 k-mesh, bands at 4 k-points): 10 s on 4 vCPUs (AMD EPYC).", "Our DFT code, r²SCAN DFPT Γ-point phonons, permittivity and Born charges with their ground state (14 atoms, 4×4×4 k-mesh, further k-points of its own for the field's response): 31 s on 16 vCPUs (AMD EPYC).", "pydefect, finite-size charge corrections, 17 runs: 2 to 4 s each on 4 vCPUs (AMD EPYC), summing to 48 s.", "Its runs, timed or not, include those on the perfect crystal, and the semilocal search for the defect's structures."]}}